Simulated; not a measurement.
{"formula": "Sn7GeO16", "space_group": "Immm", "property": "point defect", "of": {"defect": "F on O's site", "site": ["O", "8l", 0, 0.1872, 0.3849]}, "method": {"name": "r²SCAN supercell at one k-point, searched from several starting structures in PBEsol, corrected for its size, and set against HSE06's band edges", "program": "VASP 6.6.1, with our DFT code for the band edges and the permittivity, and pydefect 0.10.1 for the correction", "known_error": "Twenty donors' levels were 0.15 eV from measured ones on average, but the seven deeper than 0.1 eV were 0.4 off and the worst 1.4; formation energies were 0.5 eV off for Schottky and Frenkel pairs, nearly all in halides, and a like calculation of neutral oxygen vacancies was 0.8 eV off."}, "notes": ["Charges from +1 to −1 were calculated, in a supercell of 120 atoms whose images lie 12.3 Å apart. There, at one mean-value k-point, away from Γ, VASP relaxed ten defect structures with PBEsol, and then, with r²SCAN, the best at each charge that the defect held. A relaxation stops, often at its first step in the second functional, once it is predicted to gain under 4 meV more in the first or 8 meV in the second, and that gain is counted. One that runs out of steps may have up to 50 meV left. The size correction (after Kumagai and Oba) uses a static permittivity of 9.9 to 13.1 by axis. Of three sites it is on the one that is lowest at a charge of +1, by 0.12 and 0.17 eV in PBEsol. Its other charges were started only there, and on another site its levels may differ. Of the five sites that O has, only three were calculated.", "The remaining notes are on the crystal's structure and ground state.", "The gap of an oxide of Zn, Cd, In or tetravalent Sn in r²SCAN is often half the real one."], "caution": "Some of these results are doubtful; see the notes after them.", "values": {"host_band_gap_eV": 2.84, "stable_charges": [1, 0], "transition_levels": [{"charges": "+1/0", "above_valence_band_eV": 2.81, "below_conduction_band_eV": 0.02, "kind": "shallow donor"}], "formation_energy_with_fermi_level_at_valence_band_top_eV": {"+1": -2.45, "0": 0.36}, "formation_energy_with_fermi_level_in_mid_gap_eV": -1.03, "growth_for_these_energies": {"favours_the_defect": "most", "chemical_potentials_from_elements_at_0_K_eV": {"F": -3.42, "O": -2.62}, "in_equilibrium_with": ["the phases into which the crystal would decompose, in its place", "solid GeO₂ from the Materials Project", "solid SnF₂ from the Materials Project"]}}, "structure": {"cell": {"a": 6.671, "b": 6.682, "c": 12.634}, "sites": [["Sn", "2a", 0, 0, 0], ["Sn", "4i", 0, 0, 0.2544], ["Sn", "4j", 0.5, 0, 0.1233], ["Sn", "4j", 0.5, 0, 0.3765], ["Ge", "2c", 0.5, 0.5, 0], ["O", "4e", 0.3035, 0, 0], ["O", "4f", 0.2051, 0.5, 0], ["O", "8l", 0, 0.1872, 0.3849], ["O", "8l", 0, 0.1944, 0.1268], ["O", "8m", 0.3064, 0, 0.2491]], "relaxed_in": "r²SCAN", "starting_structure": "an ordered model of a disordered alloy, made by putting other elements into a structure from the Materials Project or the Crystallography Open Database and relaxing it with the learned potential PET-OMat"}, "ground_state": {"method": "r²SCAN", "program": "our DFT code", "energy_above_hull_meV_per_atom": 20, "magnetic_order": "none"}, "notes_on_the_results": {"notes": ["Aligned by the mean electrostatic potential, HSE06's valence-band top lies 0.90 eV below r²SCAN's, and its conduction-band bottom 0.17 eV above r²SCAN's, whose gap is 1.76 eV with the supercell's settings. These values leave out spin–orbit coupling, which hardly changes the ground state's gap. Unless it is said below, a deep level stays put while those edges move, so its depth changes by that edge's shift.", "The level (+1/0) is shallow: no deeper state of its electron was found by a search that began in PBEsol, and a hydrogen-like model with a calculated band mass of 0.23 free-electron masses binds it by roughly 0.022 eV.", "At a charge of +1, it has 1 Ge at 2.12 Å, 2 Sn at 2.19 to 2.21 Å and 1 O at 2.50 Å, where O had 1 Ge at 1.92 Å, 2 Sn at 2.08 Å and 1 O at 2.50 Å.", "These energies put the crystal 20 meV per atom above its competing phases of other formulas, which is within the functional's error, so it is taken as level with them, which narrows the chemical potentials' range or fixes them.", "At a charge of −1 the extra electrons spread widely from each of the search's usual starting structures that settled in PBEsol, whose conduction band lies too low. So four distorted starting structures were relaxed again at a k-point where that band lies 1.04 eV higher. None gave a settled structure with those electrons localised in the gap. A DX centre isn't ruled out.", "F₂ and O₂ are taken as no richer than at 1000 K and 1 bar, and all else is at 0 K. With the Fermi level less than 2.45 eV above the valence-band top its energy is below zero, so it would form until it had pushed the Fermi level back.", "Only the nearest neighbours are listed, so longer bonds may be left out. HSE06 often makes so wide a gap too narrow, by a few tenths of an eV or, in the widest, by over 2 eV, so levels may lie further from one edge or both than is given, and one just inside the true gap may be missed. The edges' error also passes into the formation energies of charged states, and of those with a shallow or localised carrier."]}, "run_times": {"this_property": ["Our DFT code, r²SCAN single point (24 atoms, 32 k-points): 11 s on 4 vCPUs (AMD EPYC).", "Our DFT code, HSE06 single point (24 atoms, 32 k-points): 51 s on 16 vCPUs (AMD EPYC).", "Our DFT code, r²SCAN single point with band energies (24 atoms, 75 k-points, bands at 4 k-points): 14 s on 4 vCPUs (AMD EPYC).", "Our DFT code, r²SCAN DFPT Γ-point phonons, permittivity and Born charges with their ground state (24 atoms, 72 k-points, further k-points of its own for the field's response): 2.2 min on 16 vCPUs (AMD EPYC).", "pydefect, finite-size charge corrections, 9 runs: 3 to 4 s each on 4 vCPUs (AMD EPYC), summing to 33 s.", "Its runs, timed or not, include those on the perfect crystal, and any on an element, but not those behind its hull of competing phases."]}}